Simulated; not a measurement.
{"formula": "Sc2Rh5AlB2", "space_group": "P4/mbm", "property": "Seebeck coefficient against doping and temperature", "of": {"carriers": "electrons"}, "method": {"name": "Boltzmann equation at a constant relaxation time, on HSE06's bands with spin–orbit coupling, as our own script fitted them to its levels and r²SCAN's", "program": "The DFT code and BoltzTraP2 26.3.1", "known_error": "In our tests on five undoped semimetals at 300 K, it had the wrong sign in two, and missed the measured coefficients by 8 to 79 μV/K, while it gave another, Fe₂VAl, a false gap of about 1 eV. In later tests with the DFT code on ScAs and WSi₂, whose bands overlap by over 1 eV, it had the right signs, and missed their small coefficients by up to 7 μV/K. Our only test on a doped crystal whose bands overlap by over 0.1 eV in r²SCAN was Cu₃SbSe₄, which is really a semiconductor, and there it missed measured coefficients by up to 370 μV/K."}, "notes": ["BoltzTraP2 interpolated the bands from 609 k-points that symmetry leaves distinct, and misses further points near the edges by about 6 meV.", "Each mass is that of one parabolic band with as many electrons and the same conductivity or Seebeck coefficient. Those are of the electrons alone, and count the undoped crystal's own among them. The Seebeck mass is null where no such band was found.", "The values without an axis are for grains of all orientations side by side.", "While one sign of carrier conducts, the coefficient depends on how the relaxation time changes with energy, and not on its length. The second set of values has scattering in proportion to the density of states, which in doped crystals missed measurements by more, nearly always falling short, and sometimes had the wrong sign. Among undoped semimetals it had the measured sign in CoSi, NbP, NbAs, TaAs and ScAs, but on r²SCAN's bands not in Fe₂VAl.", "Doping only moves the Fermi level in the static crystal's bands, which is crude at 10²¹ per cm³. Phonon drag and polarons are left out, and whether the crystal can be so doped or so heated isn't calculated."], "caution": "Some of these results are doubtful; see the notes after them.", "values": {"net_doping_per_cm3": [1e+18, 1e+19, 1e+20, 1e+21], "seebeck_coefficient_microvolt_per_K": {"300 K": [24, 24, 26, 34], "600 K": [36, 36, 37, 34], "900 K": [36, 36, 36, 23]}, "seebeck_coefficient_with_scattering_by_density_of_states_microvolt_per_K": {"300 K": [-4, -4, -3, -1], "600 K": [-15, -15, -14, -19], "900 K": [-27, -27, -27, -30]}, "seebeck_coefficient_by_axis_microvolt_per_K": {"a": {"300 K": [36, 36, 38, 63], "600 K": [64, 64, 66, 91], "900 K": [82, 82, 84, 99]}, "c": {"300 K": [15, 15, 16, 18], "600 K": [16, 16, 16, 5], "900 K": [4, 4, 3, -14]}}, "conductivity_over_relaxation_time_1e18_per_ohm_m_s": {"300 K": [160, 160, 150, 110], "600 K": [150, 150, 140, 110], "900 K": [140, 140, 140, 120]}, "conductivity_over_relaxation_time_by_axis_1e18_per_ohm_m_s": {"a": {"300 K": [100, 100, 100, 56], "600 K": [95, 94, 91, 57], "900 K": [87, 87, 85, 58]}, "c": {"300 K": [260, 260, 260, 210], "600 K": [250, 250, 250, 220], "900 K": [250, 250, 250, 240]}}, "undoped_seebeck_coefficient_microvolt_per_K": {"300 K": 24, "600 K": 36, "900 K": 36}, "undoped_seebeck_coefficient_with_scattering_by_density_of_states_microvolt_per_K": {"300 K": -4, "600 K": -15, "900 K": -27}, "undoped_seebeck_coefficient_by_axis_microvolt_per_K": {"a": {"300 K": 36, "600 K": 64, "900 K": 82}, "c": {"300 K": 15, "600 K": 16, "900 K": 4}}, "undoped_conductivity_over_relaxation_time_1e18_per_ohm_m_s": {"300 K": 160, "600 K": 150, "900 K": 140}, "undoped_conductivity_over_relaxation_time_by_axis_1e18_per_ohm_m_s": {"a": {"300 K": 100, "600 K": 95, "900 K": 87}, "c": {"300 K": 260, "600 K": 250, "900 K": 250}}, "undoped_carriers_of_each_sign_per_cm3": {"300 K": 9.6e+20, "600 K": 1e+21, "900 K": 1.1e+21}, "fermi_level_above_the_conduction_band_bottom_eV": {"300 K": [0.21, 0.21, 0.22, 0.3], "600 K": [0.23, 0.23, 0.23, 0.31], "900 K": [0.24, 0.24, 0.25, 0.33]}, "conductivity_mass_in_electron_masses": {"300 K": [0.36, 0.36, 0.37, 0.53], "600 K": [0.4, 0.41, 0.42, 0.54], "900 K": [0.46, 0.46, 0.46, 0.54]}, "seebeck_mass_in_electron_masses": {"300 K": [null, null, null, null], "600 K": [0.28, 0.28, 0.26, 0.34], "900 K": [0.53, 0.53, 0.53, 0.68]}, "overlap_of_these_bands_eV": 0.53}, "structure": {"cell": {"a": 9.282, "c": 3.036}, "sites": [["Sc", "4g", 0.1751, 0.6751, 0], ["Rh", "2c", 0, 0.5, 0.5], ["Rh", "8j", 0.0707, 0.2163, 0.5], ["Al", "2a", 0, 0, 0], ["B", "4g", 0.3757, 0.8757, 0]], "relaxed_in": "r²SCAN", "starting_structure": "a calculated one from the Materials Cloud three-dimensional crystals database, as copied in the data set Massive Atomic Diversity"}, "ground_state": {"method": "r²SCAN", "program": "dft", "energy_above_hull_meV_per_atom": 0, "magnetic_order": "none"}, "notes_on_the_results": {"notes": ["The bands are r²SCAN's, corrected by a fit to HSE06's own levels at 63 k-points. Near the edges the fit misses a point that is left out of it by about 19 meV, on average.", "The bands have an overlap of 0.53 eV, against an overlap of 0.40 eV in r²SCAN with spin–orbit coupling. A narrow gap or an overlap can change much with the method, and these results with it.", "Within 0.3 eV of their bottom, the conduction bands have minima at a point near k = (0.5, 0, 0.48) (4 valleys), at Z (one valley, 0.03 eV higher) and at Z (one valley, 0.30 eV higher). Here k is in the reciprocal axes of the conventional cell. Near the valence band's top the fit misses one of HSE06's own levels by 46 meV. Near the conduction band's bottom the fit misses one of HSE06's own levels by 38 meV, so a valley there may be only the fit's, and the electrons' masses and coefficients may be well off. Valleys with a barrier of under 15 meV between them count as one.", "If the real crystal has a gap, even HSE06 may leave it too narrow or closed, since the structure was relaxed without one, which can move the bonds that set it.", "The undoped crystal's own electrons and holes change the coefficient by 10 μV/K or more up to 10²¹ per cm³ at 300 K, up to 10²¹ at 600 K and up to 10²¹ at 900 K, and the second set's often at heavier doping and lower temperature too. Those values, of which some even have their sign reversed, hang on the overlap, and on giving electrons and holes the same relaxation time.", "The undoped values hang on the overlap, and the coefficient above all on the assumption that electrons and holes have the same relaxation time. At 300, 600 and 900 K the two sets disagree even in its sign, so the bands alone don't settle it.", "No doping that was calculated gives the coefficient the carriers' own sign, so they have no power factor."]}, "run_times": {"this_property": ["r²SCAN+SOC single point with band energies, 15 runs (20 atoms, 224 k-points): from 37 s (bands at 27 k-points) to 69 s (bands at 61 k-points) on 16 vCPUs, summing to 13 min.", "Gaussian-process model of a hybrid's correction to the bands, 5 runs: 3 to 5 s each on 4 vCPUs (AMD EPYC), summing to 18 s.", "HSE06+SOC single point with band energies, 9 runs (20 atoms, 20 k-points, bands at 6 k-points, light settings): 79 s to 2.2 min each on 32 vCPUs (AMD EPYC), summing to 14 min.", "BoltzTraP2, band interpolation and Boltzmann transport (20 atoms, 22 bands, 609 irreducible k-points): 16 s on 4 vCPUs (AMD EPYC).", "BoltzTraP2, band interpolation and search for valleys (20 atoms, 22 bands, 609 irreducible k-points): 13 s on 4 vCPUs (AMD EPYC).", "Together these used 11 vCPU-hours."]}}